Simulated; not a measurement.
{"film": "amorphous In–Ga–Zn oxide (In:Ga:Zn = 4:1:1)", "defect": "one F in place of an O", "series": "F atoms in place of O in amorphous In–Ga–Zn oxide (In:Ga:Zn = 4:1:1), from site to site", "method": "Plane-wave PAW DFT in our DFT code, at the one k-point (¼, ¼, ¼) and at the film's own fixed lattice. r²SCAN found the structures, with the middle of a smooth cutoff at 330 eV in the searches and then at 540 eV. HSE06, DD-PBE0 and HISS are single points at those structures, at 510 eV. DD-PBE0 has 1/ε∞ = 0.257 of exact exchange, by the film's calculated ε∞, and HISS is a double range-separated hybrid. An even number of electrons was relaxed without spin, and then tested for a lower magnetic state in r²SCAN, but not in the hybrids. \"HSE06, relaxed\" is no single point, but has each structure converged again in HSE06. At each charge DFT relaxed starting structures about the site. Where a first round of those gave a form of the wanted sort, with an even number of electrons, a learned potential proposed more. The lowest form of that sort was taken, which needn't be the lowest in the cell. Where hops were searched, it then settled, step by step, into any lower minimum that it reaches with its charge kept, either over less than 0.2 eV or, if that minimum is no hop away, by a way no higher than its lowest hop. The film wasn't annealed about it. At +1 it's the ion F⁻ at the chosen O's site, or within 2.5 Å of it. At −1, r²SCAN searched for a form that traps two further electrons on metals, of which one lies within 4.2 Å of that site or of the ion. Where there is none, or the level (+1/−1) lies over the conduction edge, it's a shallow donor as far as this search shows, and any such trap is at most metastable. Its starts had the ion at or beside its site, so that form and level are for an ion that has had no time to diffuse away. Parting into a neutral vacancy and a distant ion is often lower, and is estimated apart, where both were calculated. That adds the vacancy's formation energy to that of the added ion that is its cell's lowest in r²SCAN, with no interaction or barrier. Charge 0 wasn't searched, since all three traps of one electron that we tested gave it to the band in a larger cell. A formation energy has the Fermi level at the same method's conduction edge, counts F from ½F₂ and O from ½O₂ at rest, and has Kumagai and Oba's correction for a charge's images. A level (q/q′) is the Fermi level at which those charges' lowest forms tie. Unless they say otherwise, levels are counted from the same method's conduction edge in the perfect cell, with its atoms at rest, so a positive one is in the band. The valence edge is that cell's highest filled level, and a level under it means that the holes would rather be in the band. Two charges' forms may lie at different places, and what is calculated from both then includes the energy of that move. The edges are from a 2×2×2 mesh through Γ. Electrons that spread over more than a quarter of the atoms are the band's, and give no value. Atoms' charges and spins, lengths and harmonic wavenumbers are r²SCAN's, the last with all but the defect's own atoms held. A free energy adds the ideal gases, those atoms' modes and an O₂'s spin states, less the chosen O's three modes for each O of the film that those atoms include or replace, and no other change in the film's vibrations or edges. To see whether the glass itself had relaxed, each of r²SCAN's forms was undone and relaxed, which can miss a gain. A form one hop away wasn't, and may include one. It's the end of a hop that was recorded, and others may end lower. In, Ga and Zn count as bonded to O, F or N within 2.65, 2.35 and 2.5 Å, and to Cl within 0.35 more. Two anions are bonded within 2.1 Å, or 2.3 with Cl. A metal's count of O leaves out an added O₂. Its bond to O is broken or made if it passes that length by 0.15 Å on both sides. Coordinates are in Å from the middle of the defect's anions, or from the O that has most of a lone hole, as are a form's distances to the chosen site and to other forms. The film's change leaves out any atom that is added or taken out, with its bonds.", "film's_making": "The film is modelled by 7 cubic, periodic and stoichiometric cells of 174 atoms, with no surface and no hydrogen of their own. A learned potential cooled each from a melt, at 10 K/ps from 1,900 to 700 K, at no pressure. 1 more of this film's cells was dropped for beginning to crystallise. r²SCAN relaxed the cells to zero pressure, though a cube keeps a shear stress of about 1 GPa, and aged them: it put a vacancy (neutral, and +2) or a proton at each O, or a hydride beside each metal atom, relaxed, undid that and relaxed again, and kept any form that was over 0.04 eV lower with no O–O or metal–metal bond. A wider search can still find lower ones. A sputtered or ALD film isn't made so, and its structure may differ.", "known_errors": "At 30 sites of ten such defects in three compositions, r²SCAN's search was repeated with up to twice the starts and other random shakes. Of their 55 forms, 51 kept their energy within 0.05 eV. The other four differed by 0.3 to 0.5 eV (20 to 35% of r²SCAN's mean gap), two each way, so a search can miss a lower form. The two that fell were among the five traps beside F or Cl, so the level (+1/−1) may well be too high, there by 0.15 eV. In cells four times as large, relaxed again in r²SCAN at the lower cutoff and with no new search, 55 formation energies moved by 0.13 eV, and 39 levels by 0.12 (root mean squares; both about 9% of that gap). Those of charged added O, of two holes and of two trapped electrons moved by up to 0.5. At the same structures, 16 r²SCAN levels differed in VASP by 0.04 eV, and 47 formation energies by 0.08 (root mean squares; 3 and 6% of that gap). From each method's conduction edge, 27 two-electron levels of added O, and of N, F or Cl in an O's place, lay on average 0.60 eV higher in r²SCAN than in the RPA with G₀W₀'s edge, and 0.42 higher in HSE06 (20 and 14% of G₀W₀'s gap). DD-PBE0's and HISS's differed from the RPA's by 2 and 4% of it (root mean squares).", "lab_check": "No energy or level of this defect in an amorphous film was compared with a measurement, so those and their trends with composition are unchecked. In crystals, the enthalpies of making ZnF₂ and GaF₃ from their metals' oxides and F₂, with O₂ given off, were compared with measured ones, at 298 K and with r²SCAN's harmonic modes. HSE06's were 2.5% off (0.05 eV for each F; a root mean square), within our bar of 0.2 eV, r²SCAN's and DD-PBE0's 3%, and HISS's 6%. In crystalline In₂O₃ and ZnO, r²SCAN's search found no form that traps further electrons. That agrees with measured films of In₂O₃ and (Mg,Zn)O, in which F is a shallow donor, though most of their F gives no carrier. HSE06's gap of amorphous InGaZnO₄ is 21% under measured ones, and DD-PBE0's and HISS's are 8 to 9% over.", "cell": {"atoms": "In48 Ga12 Zn12 O102", "side_Å": 13.17, "film's_density_g/cm³": 6.37}, "site": "cell 5, site 151 (In2Ga), an O that was chosen at random, apart from its cell's others", "that_O_in_the_perfect_film": {"its_metals_(and_how_many_O_each_has)": "Ga at 1.82 Å (4 O), In at 2.11 Å (5 O), In at 2.17 Å (6 O)", "Bader_charge_e": -1.31, "electron's_potential_energy_over_the_mean_at_O_eV": 0.29, "atoms_within_3.5_Å_of_it_xyz": "O 0.00 0.00 0.00; Ga -1.81 -0.06 -0.23; In 0.97 -1.81 0.49; In 0.86 1.42 1.41; O 1.98 -0.48 1.68; O -2.15 1.58 -1.06; O -2.54 0.01 1.46; O 2.09 -1.58 -1.33; O -2.32 -1.47 -1.29; O -0.12 3.13 0.42; O 1.19 1.86 -2.29; O -0.77 -2.96 1.03; In 1.80 -0.07 -2.70; O -0.65 1.61 2.86"}, "cell's_gap_eV": {"r²SCAN": 1.22, "HSE06": 2.22, "DD-PBE0": 2.98, "HISS": 3.11, "HSE06, relaxed": 2.3}, "calculated_static_permittivity_in_the_correction": 14.0, "charges": [{"charge": "+1", "starting_structures": "26", "it_is": "a fluoride ion", "its_anions": [{"atom": "F", "its_metals_(and_how_many_O_each_has)": "Ga at 1.92 Å (3 O), In at 2.31 Å (4 O), In at 2.42 Å (5 O)", "Bader_charge_e": -0.8}], "from_the_chosen_site_Å": 0.16, "film's_change": {"furthest_move": "O by 0.26 Å"}, "atoms_within_3.5_Å_xyz": "F 0.00 0.00 0.00; Ga -1.90 -0.06 -0.27; In 1.18 -1.89 0.58; In 1.05 1.60 1.48; O 1.93 -0.36 1.68; O -2.33 0.01 1.50; O -2.02 1.58 -1.09; O -2.12 -1.50 -1.33; O 2.14 -1.52 -1.28; O 1.27 1.80 -2.21; O -0.60 -2.92 1.00; O 0.02 3.16 0.39; O -0.51 1.70 2.86; In 1.94 -0.09 -2.77", "its_own_atoms'_wavenumbers_cm⁻¹": [428, 233, 206], "formation_energy_eV": {"r²SCAN": -1.53, "HSE06": -1.33, "DD-PBE0": -1.0, "HISS": -0.96, "HSE06, relaxed": -1.29}, "of_which_the_images'_correction_in_r²SCAN_eV": 0.1, "to_add_for_a_free_energy_eV": {"against": "1 bar of F₂ and 0.2 bar of O₂"}}, {"charge": "−1", "starting_structures": "49, of which 30 shared their charge with a band, or had no bond to hold it", "it_is": "a fluoride ion, with two electrons trapped near it", "its_anions": [{"atom": "F", "its_metals_(and_how_many_O_each_has)": "Ga at 2.04 Å (4 O), In at 2.26 Å (5 O), In at 2.38 Å (5 O)", "Bader_charge_e": -0.81}], "trapped_electrons": {"of_the_highest_filled_level": "In with 5 O has 18% (and gains 0.59 e), In with 4 O has 15% (and gains 0.51 e)", "closest_of_those_metals": "In–In at 3.37 Å, against 4.01 in the perfect film"}, "from_the_chosen_site_Å": 0.34, "film's_change": {"furthest_move": "O by 3.27 Å", "move_over_0.5_Å": "5 O and 1 Zn", "bonds_broken": "4 In–O and 2 Zn–O", "bonds_made": "2 In–O and 2 Zn–O"}, "atoms_within_3.5_Å_xyz": "F 0.00 0.00 0.00; Ga -2.01 -0.25 -0.21; In 1.37 -1.76 0.35; In 1.04 1.38 1.64; O 1.55 -0.67 2.09; O -2.06 1.37 -1.08; O -2.17 -0.19 1.61; O 1.27 -1.85 -1.80; O -1.95 -1.72 -1.28; O 0.08 2.87 0.40; O 3.06 -0.46 -0.32; O -0.42 -3.01 1.02; In 2.26 0.02 -2.38; Zn -0.57 -1.97 -2.66; In -0.92 1.57 -2.98", "its_own_atoms'_wavenumbers_cm⁻¹": [352, 251, 224], "trapped_electrons'_Kohn–Sham_level_from_the_conduction_edge_eV": {"r²SCAN": -0.36, "HSE06": -0.88, "DD-PBE0": -1.58, "HISS": -1.38, "HSE06, relaxed": -0.95}, "formation_energy_eV": {"r²SCAN": 1.72, "HSE06": 1.66, "DD-PBE0": 1.35, "HISS": 1.68, "HSE06, relaxed": 1.61}, "of_which_the_images'_correction_in_r²SCAN_eV": 0.05, "to_add_for_a_free_energy_eV": {"against": "1 bar of F₂ and 0.2 bar of O₂"}}], "between_the_charges'_forms_in_r²SCAN_Å": {"+1 and −1": 0.3}, "levels_from_the_conduction_edge_eV": {"(+1/−1)": {"r²SCAN": 1.62, "HSE06": 1.5, "DD-PBE0": 1.18, "HISS": 1.32, "HSE06, relaxed": 1.45}}, "stablest_of_these_charges_at_the_conduction_edge,_before_any_hop": {"r²SCAN": "+1", "HSE06": "+1", "DD-PBE0": "+1", "HISS": "+1", "HSE06, relaxed": "+1"}, "those_methods_agree_on_it": true, "formation_energy_of_this_site's_bare_vacancy,_before_any_settling_elsewhere,_by_charge_eV": {"+2": {"r²SCAN": 2.44, "HSE06": 2.64, "DD-PBE0": 3.32, "HISS": 3.78, "HSE06, relaxed": 2.71}, "0": {"r²SCAN": 3.71, "HSE06": 3.48, "DD-PBE0": 3.5, "HISS": 3.83, "HSE06, relaxed": 3.48}}, "energy_of_filling_it_from_½F₂,_with_electrons_at_the_conduction_edge_eV": {"from charge 0 to +1": {"r²SCAN": -5.24, "HSE06": -4.81, "DD-PBE0": -4.5, "HISS": -4.79, "HSE06, relaxed": -4.77}, "from charge +2 to +1": {"r²SCAN": -3.96, "HSE06": -3.97, "DD-PBE0": -4.33, "HISS": -4.75, "HSE06, relaxed": -4.0}}, "if_it_parts_into_that_vacancy_and_a_distant_ion": {"added_ions_compared_in_this_cell": 2, "formation_energy_of_the_lowest_at_−1_eV": {"r²SCAN": -3.49, "HSE06": -3.41, "DD-PBE0": -3.77, "HISS": -4.11, "HSE06, relaxed": -3.44}, "its_sum_with_the_neutral_vacancy's_eV": {"r²SCAN": 0.22, "HSE06": 0.06, "DD-PBE0": -0.27, "HISS": -0.28, "HSE06, relaxed": 0.03}, "that_sum_over_the_searched_form_at_−1_eV": {"r²SCAN": -1.5, "HSE06": -1.6, "DD-PBE0": -1.63, "HISS": -1.95, "HSE06, relaxed": -1.58}, "level_(+1/−1)_with_that_sum,_from_the_conduction_edge_eV": {"r²SCAN": 0.87, "HSE06": 0.7, "DD-PBE0": 0.37, "HISS": 0.34, "HSE06, relaxed": 0.66}}, "notes": ["At charge −1, in r²SCAN, the highest filled level lies within 0.55 eV of the conduction edge, so in a larger cell the band may take its electrons.", "In r²SCAN, HSE06, DD-PBE0, HISS and relaxed HSE06 it's a shallow donor here, unless the ion can leave its site behind, and this form at −1 is at most metastable."], "note_on_the_runs": "A run of rough relaxations has up to four, with the time of all and the steps of the longest.", "run_times": ["rough r²SCAN relaxations of a search, in our DFT code, 31 runs (174 atoms): 97 to 6,397 s each on 4 vCPUs (AMD EPYC, Intel Xeon).", "relaxations with a learned potential, and not DFT (174 atoms): 6 s on one shared H100.", "r²SCAN relaxation and single point, in our DFT code, 2 runs (174 atoms): 577 to 913 s each on 8 vCPUs (Intel Xeon).", "single points in HSE06, DD-PBE0, HISS, with the search for lower states, in our DFT code, 2 runs (174 atoms): 44 to 52 s each on one H100.", "HSE06 relaxation and single point, in our DFT code, 2 runs (174 atoms): 33 to 36 s each on one H100.", "r²SCAN force constants by finite differences, in our DFT code, 3 runs (174 atoms): 323 to 579 s each on 8 vCPUs (AMD EPYC, Intel Xeon).", "the molecule F₂ in each method, with its modes, in our DFT code (2 atoms): 210 s on 8 vCPUs (Intel Xeon).", "the molecule O₂ in each method, in our DFT code (2 atoms): 58 s on one H200.", "rough r²SCAN relaxations of a search, in our DFT code (174 atoms): 53 s on 8 vCPUs (AMD EPYC).", "r²SCAN relaxation and single point, in our DFT code (174 atoms): 18 s on one H200.", "single points in HSE06, DD-PBE0, HISS, with the search for lower states, in our DFT code (174 atoms): 40 s on one H200.", "HSE06 relaxation and single point, in our DFT code (174 atoms): 23 s on one H200.", "single points in r²SCAN, HSE06, DD-PBE0, HISS, with the search for lower states, in our DFT code (174 atoms): 136 s on one H200.", "single points in HSE06, with the search for lower states, in our DFT code (174 atoms): 39 s on one H200."]}